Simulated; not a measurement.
{"step": "Al(CH3)2* + CuCl* → Al(CH3)2Cl* + Cu*", "face": "θ-CuAl₂(101)", "about": "Part of a network of reactions for the thermal atomic layer deposition of CuAl2 on itself. The slab was cut from the crystal at rev-vdW-DF2's lattice (a = 6.044, c = 4.870 Å), and is 6.3 Å thick, with its lowest 42% of atoms held and Al and Cu outermost. In rev-vdW-DF2 its surface energy is 20% above that of the lowest face that was tried, (001), at chemical potentials midway between those of the film's equilibria with its two neighbouring solids. In rev-vdW-DF2's tests of this slab with Cl, CO and an adatom, a finer k-mesh than the energies' moved an energy of adsorption by up to 0.03 eV (2.5%), a wider cell (where the site was the same) by 0.01 eV (1.1%), and more held layers by 0.11 eV (10.4%), where the percentages are of those energies' mean size. By rev-vdW-DF2's static energies this ending would take up more Al even at the film's Al-poor limit, so a lone fragment here binds to a face that would probably be partly covered. The film is taken to be this form of the crystal, though it may grow in another, or be amorphous.", "method": "Plane-wave PAW DFT in our DFT code. rev-vdW-DF2 made the structures and vibrations, from starts that learned potentials proposed, and r²SCAN+rVV10, optB88-vdW and RPBE are single points on those structures. optB88-vdW is close kin to rev-vdW-DF2, so their agreement shows little, and RPBE has no dispersion, so it binds large fragments too weakly. A star marks what is adsorbed. Each fragment is alone in its cell on a clean face, where a film that grows is crowded and rough. Energies are electronic, with no zero-point energy unless they say so. The slab is Al48Cu24, with its lowest 30 atoms held, in a cell of 1.41 nm² by 25 Å, with a dipole correction. Its k-mesh is 2×2 shifted for structures and 3×3 shifted for energies, which are extrapolated from a Gaussian smearing of 0.2 eV. Each energy had a search for lower electronic states. rev-vdW-DF2's also tested for a magnet, and the other methods have spin only where it found one. Wavenumbers are with the slab held still, so by the reduced mass the stretch of a bond to one of its atoms is too low, by up to about half where that atom is much the lighter. Reactants and products are each at their lowest found, and apart, from runs that aren't among those timed here. For a metal complex that any cycle doses, a whole silane, H2, O2, O3 and N2O, that is only among the forms in which it lands from the gas. Atoms count as bonded within 1.22 times the sum of their covalent radii plus 0.1 Å, and hollows of different stacking aren't told apart.", "search": "The learned potential PET-MAD began 36 scans and 80 guesses with the bonds half made, and refined the lowest, which it also tried at 24 other places. Another learned potential climbed from 32 copies of the lowest tops. DFT tried 1 of the lowest paths, and a lower one may exist. Moves between sites and conformers are taken to be faster than the step. One calculator jumped between all these structures, which is the likely cause of any warning on its trajectory's energy.", "known_errors": ["Against 15 barriers of small molecules on Ru, Rh, Ir and NiAl, derived from measurements (three are those of functionals that match molecular beams, one of them RPBE), the mean absolute error was 0.41 eV (46% of the mean size) in rev-vdW-DF2, 0.50 (55%) in r²SCAN+rVV10, 0.35 (39%) in optB88-vdW and 0.16 (18%) in RPBE. On average rev-vdW-DF2 put the 7 from the gas 0.56 eV (77%) too low, the 5 splittings on the surface 0.29 eV (31%) too low and the 3 recombinations 0.28 eV (22%) too high. In rev-vdW-DF2, 29 differences between them of over 0.2 eV (0.87 on average) were 58% off, and 86% had the right sign. So rev-vdW-DF2 missed our pass mark (0.2 eV and 25%, with differences under 50% off and 85% right in sign). RPBE met it. Trends between faces are barely tested. No measured case had a halogen, a precursor or a large ligand, or was on Mo or a silicide.", "In all 26 whole reactions that were checked against tabulated enthalpies (of metal halides, carbonyls and RuO₄), all four methods put the way from the gaseous precursor to the film too far uphill, by a mean 1.6 to 1.9 eV a molecule (47% to 57% of the mean size). Their spread doesn't show this error, and how it's shared among the steps is unknown.", "A random 162 steps were searched again on PET-MAD alone, about three times as hard and from another seed. In rev-vdW-DF2 its top was over 0.1 eV lower (about 14% of a typical barrier) in 24, and that much higher in 11. Only 10 of the lower ones were converged saddles that lead to the products, and those were at most 0.5 eV lower.", "As a test of the program alone, VASP made r²SCAN+rVV10 single points on the same structures for 1099 steps of smaller fragments without spin. Its barriers differed from our DFT code's by a mean 0.004 eV (0.6% of their mean size), and by at most 0.03."], "outcome": "The top is a saddle that was converged on DFT's forces, with a negative curvature along its mode. DFT relaxations from its two sides gave the structures before and after it. Those could stop at 0.05 eV/Å, so either may be a shelf and no true minimum. It's the highest point of a path of several stages, not all of which DFT followed.", "top_above_the_reactants_eV": {"rev-vdW-DF2": -0.06, "r²SCAN+rVV10": -0.03, "optB88-vdW": -0.08, "RPBE": 0.03, "range": "0.11 eV, of values near zero (0.05 eV without RPBE)"}, "reaction_energy_eV": {"rev-vdW-DF2": -0.27, "r²SCAN+rVV10": -0.28, "optB88-vdW": -0.3, "RPBE": -0.25, "range": "0.05 eV, 18% of their mean size (0.03 eV without RPBE)", "signs": "agree"}, "rates": {"about": "By transition-state theory, at kT/h over the highest in free energy of the top and the two sides, with no tunnelling, diffusion or count of equivalent paths. Where two fragments meet, a constant is per site, and is to be multiplied by both coverages. The adsorbate's atoms vibrate harmonically on a rigid slab, with imaginary modes and those under 50 cm⁻¹ raised to that, which understates the entropy of what is loosely bound.", "°C": [200, 300, 400], "forward": {"rev-vdW-DF2_zero_point_change_to_the_top_eV": 0.01, "rev-vdW-DF2_prefactor_over_the_top_at_300_°C_per_s": "2.7e+11", "log10_rate_constant_per_s": {"rev-vdW-DF2": [12.0, 11.9, 11.8], "r²SCAN+rVV10": [11.7, 11.7, 11.6], "optB88-vdW": [12.2, 12.0, 11.9], "RPBE": [11.0, 11.1, 11.1], "range": [1.2, 0.9, 0.8], "range_without_RPBE": [0.5, 0.3, 0.3]}}, "backward": {"rev-vdW-DF2_zero_point_change_to_the_top_eV": -0.01, "rev-vdW-DF2_prefactor_over_the_top_at_300_°C_per_s": "1.8e+12", "log10_rate_constant_per_s": {"rev-vdW-DF2": [10.0, 10.4, 10.7], "r²SCAN+rVV10": [9.7, 10.2, 10.5], "optB88-vdW": [9.9, 10.4, 10.6], "RPBE": [9.3, 9.8, 10.2], "range": [0.7, 0.6, 0.5], "range_without_RPBE": [0.3, 0.2, 0.2]}}}, "in_rev-vdW-DF2": {"apart": {"Al(CH3)2*": "Al to 1 Al and 1 Cu", "CuCl*": "Cu to 5 Al and 1 Cu; Cl to 1 Al", "Al(CH3)2Cl*": "Al to 1 Al and 1 Cu; Cl to 1 Al", "Cu*": "Cu to 5 Al and 1 Cu"}, "along_the_path": {"before": {"eV_against_the_top_on_the_structures_mesh": -0.04, "parting_Cu10–Cl11_Å": 2.43, "forming_Al1–Cl11_Å": 2.62, "bonded": "Al to 1 Cu; Cu to 5 Al and 1 Cu; Cl to 1 Al"}, "top": {"eV_against_the_top_on_the_structures_mesh": 0.0, "parting_Cu10–Cl11_Å": 2.88, "forming_Al1–Cl11_Å": 2.55, "bonded": "Al to 1 Al and 1 Cu; Cu to 5 Al and 1 Cu; Cl to 1 Al"}, "after": {"eV_against_the_top_on_the_structures_mesh": -0.11, "parting_Cu10–Cl11_Å": 3.95, "forming_Al1–Cl11_Å": 2.45, "bonded": "Al to 1 Al and 1 Cu; Cu to 5 Al and 1 Cu; Cl to 1 Al"}}, "at_the_top": {"bonds_to_the_slab_Å": {"Al1–Cu(s)": [2.49], "Al1–Al(s)": [3.17], "Cu10–Al(s)": [2.36, 2.57, 2.59, 2.62, 2.63], "Cu10–Cu(s)": [2.52], "Cl11–Al(s)": [2.32]}, "own_bonds_Å": {"Al1–C2": 1.97, "Al1–C6": 1.97, "Al1–Cl11": 2.55}, "bader_charge_e": -1.07, "bader_charges_e": {"Al1": 2.1, "C2": -0.72, "C6": -0.71, "Cu10": -0.87, "Cl11": -0.82}, "work_function_eV": {"clean": 4.6, "with_it": 4.67}, "d_band_centre_of_the_bonded_atoms_when_clean_eV": -3.3, "largest_move_of_a_slab_atom_Å": 0.24, "wavenumbers_cm-1": "41i 40 50 94 102 106 115 121 125 127 132 143 162 210 241 546 579 605 655 665 697 1167 1173 1388 1390 1393 1399 2911 2913 2984 2986 2992 2994", "structure_Å": "Al1 0.00 0.00 2.15; C2 0.93 1.49 3.04; H3 0.29 2.39 3.05; H4 1.88 1.78 2.56; H5 1.15 1.22 4.08; C6 -1.45 -1.00 3.03; H7 -1.24 -1.13 4.10; H8 -2.41 -0.46 2.93; H9 -1.60 -2.00 2.59; Cu10 3.44 -0.39 0.23; Cl11 1.87 -1.74 2.23; Cu(s) -0.24 -0.05 -0.33; Al(s) 1.33 -1.88 -0.03; Al(s) 3.84 0.08 -2.05; Al(s) 1.78 1.46 -0.62; Al(s) 4.88 -2.40 -0.68; Cu(s) 5.89 -0.09 -0.26; Al(s) 4.46 1.96 0.06"}}, "notes": ["In rev-vdW-DF2, r²SCAN+rVV10, optB88-vdW the top lies below the reactants or the products, so the barrier is only the rise to the higher of those."], "run_times": ["a search for a fragment's poses with the learned potential PET-MAD (81 atoms): 497 s on 16 vCPUs (Intel Xeon).", "a search for a step's saddles with the learned potential PET-MAD (83 atoms): 2,115 s on 16 vCPUs (AMD EPYC).", "rev-vdW-DF2 search for a saddle and its ends in our DFT code, with the learned potential PET-MAD choosing the steps (83 atoms): 902 s on 16 vCPUs (Intel Xeon).", "rev-vdW-DF2 relaxation of a slab in our DFT code (72 atoms): 53 s on 16 vCPUs (Intel Xeon).", "rev-vdW-DF2 single point on a slab in our DFT code, with a search for lower electronic states, 3 runs (72 to 83 atoms): 18 to 504 s each on 16 vCPUs (AMD EPYC, Intel Xeon).", "r²SCAN+rVV10 single point on a slab in our DFT code, with a search for lower electronic states, 2 runs (72 to 83 atoms): 178 to 322 s each on 16 vCPUs (Intel Xeon).", "optB88-vdW single point on a slab in our DFT code, with a search for lower electronic states, 2 runs (72 to 83 atoms): 32 to 54 s each on 16 vCPUs (AMD EPYC, Intel Xeon).", "RPBE single point on a slab in our DFT code, with a search for lower electronic states, 2 runs (72 to 83 atoms): 27 to 38 s each on 16 vCPUs (AMD EPYC).", "searches for saddles and their ends with a learned potential, and not DFT (83 atoms): 16 s on one shared H100.", "rev-vdW-DF2 force constants of an adsorbate by finite differences in our DFT code, 2 runs (83 atoms): 516 to 940 s each on 16 vCPUs (AMD EPYC, Intel Xeon)."]}